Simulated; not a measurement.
{"formula": "TlWBr3Cl3", "space_group": "Cm", "property": "relaxed structure and formation energy", "method": {"name": "r²SCAN+U+rVV10 (U = 3 eV on W)", "program": "dft", "known_error": "On oxides and halides with a U in our tests, it missed measured formation enthalpies by 0.03 eV per atom and volumes by 2% on average. Its competing phases and elements may have used any of our builds. Put on one zero, their energies agreed within 0.13 meV per atom in nine of ten, but about one magnetic run in fifty ended in another state."}, "notes": ["DFT took every step of the relaxation. No distortion of lower symmetry was looked for, except any that an order of spins or orbitals brings, so the crystal may be unstable against one.", "The values with spin–orbit coupling rest on a further run, with no atom moved and the spins started along c. All the others leave it out.", "The hull is built from a list of measured and predicted phases of these elements, in the same method. Most of those were relaxed by a learned potential and then loosely by DFT, which in a few left the potential's cell as it was.", "The energies of the metals with a U, and of O₂, F₂ and Cl₂, each have a shift that is fitted to measured formation enthalpies.", "A label such as Br1 counts that element's sites, in the structure's order.", "The formation energy is relative to hcp Tl, W's fitted energy, solid Br₂ and Cl₂'s fitted energy.", "Our list of phases has no other structure of this formula, so none was compared.", "Its gap is called direct or indirect in the zone of the magnetic cell, which is twice as large as the crystal's primitive cell and folds its bands.", "The formation energy isn't corrected for spin–orbit coupling.", "The magnetic orders were compared without spin–orbit coupling, which is strong on W, and can change which is lowest.", "r²SCAN+U+rVV10 can choose the wrong magnetic order, or give one to a crystal that really has none.", "A U can give moments to a compound with one d electron that really has none, as it does the metal SrVO₃, and VO₂, whose ions really pair.", "With a U, an order of the d orbitals can distort a crystal far more than it really does."], "caution": "Some of these results are doubtful; see the notes after them.", "values": {"formation_energy_eV_per_atom": -0.81, "energy_above_hull_meV_per_atom": 39, "band_gap_eV": 0.92, "gap_is_direct": false, "least_direct_gap_eV": 1.18, "density_g_per_cm3": 4.9, "volume_Å3_per_atom": 31.12, "magnetic_order": "antiferromagnetic", "kind_of_order_is_decided_in_this_method": true, "net_moment_μB_per_formula_unit": 0.0, "band_gap_with_spin_orbit_eV": 0.91, "dimensions_of_bonding": 3, "is_polar": true, "nearest_neighbours_Å": {"W–Cl": 2.31, "W–Br": 2.45, "Tl–Cl": 3.35}, "neighbours": {"Tl": "6 Cl (2 at 3.35, 2 at 3.68 and 2 at 3.73 Å) and 5 Br (2 at 3.37, 1 at 3.45 and 2 at 3.49 Å)", "W": "3 Cl (1 at 2.31 and 2 at 2.35 Å) and 3 Br (1 at 2.45 and 2 at 2.53 Å) [WCl₃Br₃ octahedron]", "Br1": "1 W at 2.45 Å and 1 Tl at 3.45 Å (W–Br–Tl 95°)", "Br2": "1 W at 2.53 Å and 2 Tl at 3.37 and 3.49 Å", "Cl1": "1 W at 2.31 Å and 2 Tl at 3.73 Å", "Cl2": "1 W at 2.35 Å and 2 Tl at 3.35 and 3.68 Å"}, "lowest_mixture_of_other_formulas": [{"formula": "WCl5", "space_group": "P-1", "share_of_atoms": 0.45, "formation_energy_eV_per_atom": -0.957, "structure_is_by_analogy": true}, {"formula": "Tl2WBr6", "space_group": "I4/m", "share_of_atoms": 0.45, "formation_energy_eV_per_atom": -0.8, "structure_is_from": "our own calculations"}, {"formula": "TlBr3", "space_group": "C2/m", "share_of_atoms": 0.1, "formation_energy_eV_per_atom": -0.577, "structure_is_by_analogy": true}], "energy_above_that_mixture_meV_per_atom": 39}, "structure": {"cell": {"a": 11.392, "b": 7.444, "c": 7.705, "beta": 130.34}, "sites": [["Tl", "2a", 0, 0, 0], ["W", "2a", 0.2518, 0, 0.7341], ["Br", "2a", 0.9728, 0, 0.4203], ["Br", "4b", 0.2133, 0.2421, 0.9234], ["Cl", "2a", 0.5114, 0, 0.0456], ["Cl", "4b", 0.2862, 0.2222, 0.5532]], "relaxed_in": "r²SCAN+U+rVV10 (U = 3 eV on W)", "before_relaxation": {"source": "a calculated one, made by putting other elements into a structure from the Materials Project or the Crystallography Open Database and relaxing it with the learned potential PET-OMat", "space_group": "R3m", "cell": {"a": 7.424, "c": 18.069}, "sites": [["Tl", "3a", 0, 0, 0], ["W", "3a", 0, 0, 0.228], ["Br", "9b", 0.1745, 0.8255, 0.8131], ["Cl", "9b", 0.1491, 0.8509, 0.3018]]}}, "notes_on_the_results": {"notes": ["The crystal's relaxation began in space group R3m with 8 atoms in the primitive cell, and didn't keep that symmetry.", "Through its 5 Br and 6 Cl, Tl shares faces with 3 W, an edge with 1 W, and corners with 10 Tl. Through its 3 Br and 3 Cl, W shares faces with 3 Tl, and an edge with 1 Tl.", "Started from a learned potential's guess instead, DFT relaxes the crystal into another form, which isn't clearly lower.", "Occupations of the d shells' natural orbitals, out of 1 for each spin, with U = 3 eV on W: W, majority 0.98, 0.49, 0.44, 0.34, 0.33 and minority 0.45, 0.43, 0.27 × 2, 0.20.", "The electrons with a U may settle in several states, and this is the lowest that a search found in this cell. The orbitals with a U have less symmetry than the starting structure, and the atoms were free to follow.", "The gap in r²SCAN+U+rVV10 may be too narrow, but a U on Mo or W can also open a gap in a crystal that is really a metal."]}, "run_times": {"relaxation_and_ground_state": ["r²SCAN+U+rVV10 single point, 4 runs (8 atoms, spin-polarised): from 55 s (3×3×3 k-mesh) to 1.7 min (50 k-points) on 4 vCPUs (Intel Xeon), summing to 4.7 min.", "r²SCAN+U+rVV10 search for the lowest filling of the orbitals, 6 runs (spin-polarised, light settings): from 94 s (16 atoms, 8 k-points) to 4.9 min (8 atoms, 2×2×2 k-mesh) on 4 vCPUs (Intel Xeon), summing to 19 min.", "r²SCAN+U+rVV10 single point, 18 runs (8 atoms): from 15 s (3×3×3 k-mesh, spin-polarised) to 42 s (128 k-points, spin-polarised, light settings) on 4 vCPUs (Intel Xeon), summing to 7.9 min.", "r²SCAN+U+rVV10 single point, 24 runs (spin-polarised): from 7 s (16 atoms, 12 k-points, light settings) to 38 s (16 atoms, 64 k-points, light settings) on 16 vCPUs, summing to 7.7 min.", "r²SCAN+U+rVV10 relaxation, 15 runs (spin-polarised): from 10 s (8 atoms, 36 k-points, 2 steps) to 2.0 min (16 atoms, 90 k-points, 2 steps) on 16 vCPUs (Intel Xeon), summing to 9.9 min.", "r²SCAN+U+rVV10 relaxation (8 atoms, 3×3×3 k-mesh, spin-polarised, 13 steps): 94 s on 4 vCPUs (Intel Xeon).", "r²SCAN+U+rVV10 single point with band energies, 3 runs (16 atoms, spin-polarised): from 29 s (32 k-points, bands at 13 k-points) to 88 s (90 k-points, bands at 155 k-points) on 16 vCPUs (Intel Xeon), summing to 2.6 min.", "r²SCAN+U+rVV10+SOC single point with band energies (16 atoms, 32 k-points, bands at 13 k-points): 65 s on 16 vCPUs (Intel Xeon).", "Together these used 7.9 vCPU-hours."]}}